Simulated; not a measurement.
{"formula": "Ca4Bi6O13", "space_group": "Amm2", "property": "Raman spectrum", "method": {"name": "harmonic modes at Γ, from force constants, Born charges and Raman tensors by perturbation theory in r²SCAN, with Placzek's formula for a powder's areas at 532 nm and 300 K, off resonance", "program": "The DFT code, with our own scripts for the modes, their symmetries and their areas", "known_error": "In our tests on 40 insulators, half of 110 measured Raman lines were met within 1.4%, and nine in ten within 7%; the line of largest area was the one that is measured strongest in 8 of 10 crystals (whose spectra we took from memory), and no efficiency was set against a measured one."}, "notes": ["Strongest means of largest area. Widths aren't calculated, and a narrow line may stand taller.", "Only a few kinds of bond are examined in naming a mode's motion, so it may also stretch others.", "The vibrations are calculated without spin–orbit coupling, which can shift them with such heavy atoms.", "The remaining notes are on the crystal's structure and ground state.", "With spin–orbit coupling a gap in r²SCAN is usually too narrow, so it needn't be nearer the real one than the gap without."], "caution": "Some of these results are doubtful; see the notes after them.", "values": {"lines_allowed_by_symmetry": 66, "strongest_line_cm-1": 583, "strongest_line_percent_of_area": 15, "strongest_line_efficiency_1e-9_per_cm_per_sr": 440, "total_efficiency_1e-9_per_cm_per_sr": 3100, "lines": [{"frequency_cm-1": 44, "symmetry": "A2", "area_percent_of_strongest": null, "kinetic_energy_and_motion": "Bi 97%"}, {"frequency_cm-1": 47, "symmetry": "B1", "area_percent_of_strongest": null, "kinetic_energy_and_motion": "Bi 95%"}, {"frequency_cm-1": 55, "symmetry": "B2", "area_percent_of_strongest": 11, "kinetic_energy_and_motion": "Bi 63%, O 37%"}, {"frequency_cm-1": 59, "symmetry": "B1", "area_percent_of_strongest": 7, "kinetic_energy_and_motion": "Bi 79%, O 18%"}, {"frequency_cm-1": 61, "symmetry": "A2", "area_percent_of_strongest": 2, "kinetic_energy_and_motion": "Bi 88%"}, {"frequency_cm-1": 66, "symmetry": "A1", "area_percent_of_strongest": 4, "kinetic_energy_and_motion": "Bi 88%"}, {"frequency_cm-1": 75, "symmetry": "B2", "area_percent_of_strongest": 15, "kinetic_energy_and_motion": "Bi 87%"}, {"frequency_cm-1": 85, "symmetry": "A1", "area_percent_of_strongest": 13, "kinetic_energy_and_motion": "Bi 70%, O 27%"}, {"frequency_cm-1": 94, "symmetry": "B2", "area_percent_of_strongest": 22, "kinetic_energy_and_motion": "Bi 58%, O 41%"}, {"frequency_cm-1": 97, "symmetry": "A1", "area_percent_of_strongest": 58, "kinetic_energy_and_motion": "Bi 87%"}, {"frequency_cm-1": 100, "symmetry": "B2", "area_percent_of_strongest": 5, "kinetic_energy_and_motion": "Bi 71%, O 28%"}, {"frequency_cm-1": 109, "symmetry": "A2", "area_percent_of_strongest": "<1", "kinetic_energy_and_motion": "Bi 78%"}, {"frequency_cm-1": 111, "symmetry": "A1", "area_percent_of_strongest": 28, "kinetic_energy_and_motion": "Bi 81%"}, {"frequency_cm-1": 113, "symmetry": "A1", "area_percent_of_strongest": 19, "kinetic_energy_and_motion": "Bi 59%, O 39%"}, {"frequency_cm-1": 113, "symmetry": "B2", "area_percent_of_strongest": "<1", "kinetic_energy_and_motion": "Bi 95%"}, {"frequency_cm-1": 120, "symmetry": "B1", "area_percent_of_strongest": 6, "kinetic_energy_and_motion": "Ca 56%, Bi 28%, O 16%"}, {"frequency_cm-1": 126, "symmetry": "A2", "area_percent_of_strongest": 3, "kinetic_energy_and_motion": "Ca 96%"}, {"frequency_cm-1": 140, "symmetry": "B1", "area_percent_of_strongest": 2, "kinetic_energy_and_motion": "Bi 60%, Ca 27%"}, {"frequency_cm-1": 156, "symmetry": "B1", "area_percent_of_strongest": "<1", "kinetic_energy_and_motion": "Ca 53%, Bi 38%"}, {"frequency_cm-1": 168, "symmetry": "A2", "area_percent_of_strongest": 25, "kinetic_energy_and_motion": "O 87%"}, {"frequency_cm-1": 173, "symmetry": "A1", "area_percent_of_strongest": 4, "kinetic_energy_and_motion": "Ca 56%, Bi 29%, O 16%"}, {"frequency_cm-1": 195, "symmetry": "B1", "area_percent_of_strongest": 3, "kinetic_energy_and_motion": "O 50%, Ca 45%"}, {"frequency_cm-1": 195, "symmetry": "B2", "area_percent_of_strongest": 2, "kinetic_energy_and_motion": "O 94%"}, {"frequency_cm-1": 204, "symmetry": "A1", "area_percent_of_strongest": 61, "kinetic_energy_and_motion": "Bi 50%, O 41%"}, {"frequency_cm-1": 205, "symmetry": "B2", "area_percent_of_strongest": 5, "kinetic_energy_and_motion": "Ca 96%"}, {"frequency_cm-1": 206, "symmetry": "B1", "area_percent_of_strongest": 21, "kinetic_energy_and_motion": "O 73%, Ca 27%"}, {"frequency_cm-1": 208, "symmetry": "A2", "area_percent_of_strongest": 4, "kinetic_energy_and_motion": "O 71%, Ca 18%"}, {"frequency_cm-1": 214, "symmetry": "A1", "area_percent_of_strongest": 21, "kinetic_energy_and_motion": "O 45%, Ca 44%"}, {"frequency_cm-1": 218, "symmetry": "B1", "area_percent_of_strongest": 3, "kinetic_energy_and_motion": "Ca 64%, O 34%"}, {"frequency_cm-1": 235, "symmetry": "B2", "area_percent_of_strongest": 4, "kinetic_energy_and_motion": "O 60%, Ca 27%"}, {"frequency_cm-1": 236, "symmetry": "A1", "area_percent_of_strongest": 2, "kinetic_energy_and_motion": "Ca 58%, O 40%"}, {"frequency_cm-1": 243, "symmetry": "B2", "area_percent_of_strongest": 2, "kinetic_energy_and_motion": "O 75%, Ca 18%"}, {"frequency_cm-1": 248, "symmetry": "A1", "area_percent_of_strongest": 7, "kinetic_energy_and_motion": "Ca 72%, O 19%"}, {"frequency_cm-1": 249, "symmetry": "A2", "area_percent_of_strongest": "<1", "kinetic_energy_and_motion": "Ca 66%, O 29%"}, {"frequency_cm-1": 273, "symmetry": "A2", "area_percent_of_strongest": "<1", "kinetic_energy_and_motion": "Ca 56%, O 44%"}, {"frequency_cm-1": 274, "symmetry": "B2", "area_percent_of_strongest": 15, "kinetic_energy_and_motion": "O 56%, Ca 39%"}, {"frequency_cm-1": 274, "symmetry": "A1", "area_percent_of_strongest": 36, "kinetic_energy_and_motion": "O 77%"}, {"frequency_cm-1": 282, "symmetry": "A2", "area_percent_of_strongest": 2, "kinetic_energy_and_motion": "O 70%, Ca 28%"}, {"frequency_cm-1": 294, "symmetry": "B1", "area_percent_of_strongest": 4, "kinetic_energy_and_motion": "O 92%"}, {"frequency_cm-1": 295, "symmetry": "A1", "area_percent_of_strongest": 14, "kinetic_energy_and_motion": "O 95%"}, {"frequency_cm-1": 304, "symmetry": "A1", "area_percent_of_strongest": 8, "kinetic_energy_and_motion": "O 91%"}, {"frequency_cm-1": 305, "symmetry": "B2", "area_percent_of_strongest": 3, "kinetic_energy_and_motion": "Ca 90%"}, {"frequency_cm-1": 306, "symmetry": "A2", "area_percent_of_strongest": 5, "kinetic_energy_and_motion": "O 98%"}, {"frequency_cm-1": 315, "symmetry": "A2", "area_percent_of_strongest": "<1", "kinetic_energy_and_motion": "O 89%"}, {"frequency_cm-1": 320, "symmetry": "B1", "area_percent_of_strongest": "<1", "kinetic_energy_and_motion": "O 94%"}, {"frequency_cm-1": 333, "symmetry": "B2", "area_percent_of_strongest": 1, "kinetic_energy_and_motion": "O 94%"}, {"frequency_cm-1": 333, "symmetry": "A1", "area_percent_of_strongest": 3, "kinetic_energy_and_motion": "O 94%"}, {"frequency_cm-1": 347, "symmetry": "A2", "area_percent_of_strongest": "<1", "kinetic_energy_and_motion": "O 98%; stretches Bi–O"}, {"frequency_cm-1": 347, "symmetry": "B1", "area_percent_of_strongest": 2, "kinetic_energy_and_motion": "O 99%; stretches Bi–O"}, {"frequency_cm-1": 354, "symmetry": "B2", "area_percent_of_strongest": 2, "kinetic_energy_and_motion": "O 93%"}, {"frequency_cm-1": 374, "symmetry": "B1", "area_percent_of_strongest": 1, "kinetic_energy_and_motion": "O 98%"}, {"frequency_cm-1": 396, "symmetry": "B2", "area_percent_of_strongest": "<1", "kinetic_energy_and_motion": "O 98%; stretches Bi–O"}, {"frequency_cm-1": 398, "symmetry": "A2", "area_percent_of_strongest": "<1", "kinetic_energy_and_motion": "O 99%; stretches Bi–O"}, {"frequency_cm-1": 425, "symmetry": "A1", "area_percent_of_strongest": 1, "kinetic_energy_and_motion": "O 96%; stretches Bi–O"}, {"frequency_cm-1": 441, "symmetry": "B2", "area_percent_of_strongest": 2, "kinetic_energy_and_motion": "O 98%; stretches Bi–O"}, {"frequency_cm-1": 442, "symmetry": "B1", "area_percent_of_strongest": "<1", "kinetic_energy_and_motion": "O 96%; stretches Bi–O"}, {"frequency_cm-1": 462, "symmetry": "A1", "area_percent_of_strongest": 2, "kinetic_energy_and_motion": "O 93%; stretches Bi–O"}, {"frequency_cm-1": 508, "symmetry": "A2", "area_percent_of_strongest": "<1", "kinetic_energy_and_motion": "O 94%; stretches Bi–O"}, {"frequency_cm-1": 529, "symmetry": "B2", "area_percent_of_strongest": 1, "kinetic_energy_and_motion": "O 95%; stretches Bi–O"}, {"frequency_cm-1": 540, "symmetry": "B1", "area_percent_of_strongest": "<1", "kinetic_energy_and_motion": "O 95%; stretches Bi–O"}, {"frequency_cm-1": 549, "symmetry": "A1", "area_percent_of_strongest": 1, "kinetic_energy_and_motion": "O 94%; stretches Bi–O"}, {"frequency_cm-1": 556, "symmetry": "B2", "area_percent_of_strongest": "<1", "kinetic_energy_and_motion": "O 96%; stretches Bi–O"}, {"frequency_cm-1": 583, "symmetry": "A1", "area_percent_of_strongest": 100, "kinetic_energy_and_motion": "O 95%; stretches Bi–O"}, {"frequency_cm-1": 588, "symmetry": "A1", "area_percent_of_strongest": 85, "kinetic_energy_and_motion": "O 95%; stretches Bi–O"}, {"frequency_cm-1": 588, "symmetry": "B2", "area_percent_of_strongest": 33, "kinetic_energy_and_motion": "O 94%; stretches Bi–O"}, {"frequency_cm-1": 669, "symmetry": "B1", "area_percent_of_strongest": "<1", "kinetic_energy_and_motion": "O 96%; stretches Bi–O"}], "optical_modes_by_where_symmetry_allows_them": {"Raman": "14A2", "Raman and infrared": "19A1 + 15B1 + 18B2"}, "mean_electronic_permittivity": 4.99}, "structure": {"cell": {"a": 7.229, "b": 17.473, "c": 5.935}, "sites": [["Ca", "8f", 0.2469, 0.2147, 0], ["Bi", "4c", 0.2723, 0, 0.0707], ["Bi", "4d", 0, 0.1118, 0.5495], ["Bi", "4e", 0.5, 0.1136, 0.558], ["O", "2a", 0, 0, 0.168], ["O", "4d", 0, 0.217, 0.7156], ["O", "4e", 0.5, 0.2203, 0.706], ["O", "8f", 0.2433, 0.1536, 0.3559], ["O", "8f", 0.267, 0.0895, 0.8401]], "relaxed_in": "r²SCAN", "starting_structure": "a calculated one from the Materials Project"}, "ground_state": {"method": "r²SCAN", "program": "dft", "energy_above_hull_meV_per_atom": 4, "magnetic_order": "none"}, "notes_on_the_results": {"notes": ["Its lines under 50 cm⁻¹ aren't counted among the strongest, in the shares or in the efficiencies. They lie close to the laser's own line, and their areas go nearly as the inverse square of an unsure frequency. As calculated, and in percent of the strongest line above 50 cm⁻¹, those areas are 38 at 44 and 3 at 47 cm⁻¹.", "The line at 588 cm⁻¹ is 85% as strong as the strongest, so a small error could make them change places.", "In the vibration at 583 cm⁻¹, with the largest move of an atom taken as 0.1 Å, the first-order changes of length include −0.06 to +0.10 Å for Bi–O (2.05 to 2.41 Å long, and changing most at 2.08) and −0.05 to 0.00 Å for Ca–O (2.37 to 2.53 Å long, and changing most at 2.39).", "For the three strongest lines above 50 cm⁻¹, the sites with at least 15% of the kinetic energy are: O5 (84%) in the A1 line at 583 cm⁻¹; O3 (47%), O2 (23%) and O4 (16%) in the A1 line at 588 cm⁻¹; Bi1 (49%) and O3 (15%) in the A1 line at 204 cm⁻¹. An element's sites are numbered in the structure's order.", "With a least direct gap of only 2.27 eV in r²SCAN, the Raman strengths are rough, and in our test a gap of 1.2 eV gave ZnO the wrong strongest line. They grow fast as a gap narrows, so any error in the gap shows in them, and a laser of 2.33 eV that is near the real gap, or above it, gives other strengths, by resonance.", "Polar modes are given at their transverse frequencies, with only the Raman area that is scattered within about 15 cm⁻¹ of those. Their longitudinal and oblique waves scatter at other frequencies, up to 714 cm⁻¹, and are left out of the lines, the total and the shares.", "A separate calculation of its harmonic spectrum, by frozen waves, found no imaginary mode at its own wavevectors.", "The remaining notes are on the crystal's structure and ground state.", "The crystal's relaxation began in space group Pm with 23 atoms in the primitive cell, and ended within 0.03 Å of the higher symmetry of space group Amm2.", "Without spin–orbit coupling, a wide gap in r²SCAN of an oxide of Bi is typically within about 10% of the measured edge of absorption."]}, "run_times": {"this_property": ["r²SCAN DFPT Γ-point phonons, permittivity and Born charges with their ground state (23 atoms, 54 k-points, further k-points of its own for the field's response): 3.6 min on 16 vCPUs (AMD EPYC).", "r²SCAN DFPT Raman tensors and χ⁽²⁾ with their ground state (23 atoms, 48 k-points, 448-point k-mesh for the density and further k-points of its own for the field's response): 21 min on 16 vCPUs (AMD EPYC).", "Together these used 6.7 vCPU-hours."]}}